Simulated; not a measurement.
{"formula": "ScZr2As", "space_group": "Cmcm", "property": "magnetic ground state among collinear orders", "method": {"name": "r²SCAN", "program": "dft", "known_error": "On metals with no moment on V to Ni or in an f shell in our tests, it told rightly whether a magnet has a net moment or is an antiferromagnet in 4 of 7, gave moments to 7 of 18 that have no magnetic order, and made weak magnets' moments several times too large. Its competing phases and elements may have used any of our builds. Put on one zero, their energies agreed within 0.13 meV per atom in nine of ten, but about one magnetic run in fifty ended in another state."}, "notes": ["The moments are spins alone, and a site's is that within a sphere whose radius is about 0.4 of its atom's shortest bond."], "caution": "Some of these results are doubtful; see the notes after them.", "values": {"magnetic_order": "antiferromagnetic", "kind_of_order_is_decided_in_this_method": true, "net_moment_μB_per_formula_unit": 0.0, "site_moments_μB": {"Sc": [0.15, -0.15], "Zr": [0.08, -0.08]}, "list_of_orders": [{"order": "spins opposed in all of the Sc–Sc pairs at 4.54 Å and none at 5.70 Å", "energy_meV_per_magnetic_atom": -3.4}, {"order": "spins opposed in half of the Sc–Sc pairs at 4.54 Å and all at 5.70 Å", "energy_meV_per_magnetic_atom": -3.2}, {"order": "the ground state's order (spins opposed in all of the Sc–Sc pairs at 4.54 Å and all at 5.70 Å)", "energy_meV_per_magnetic_atom": -3.1}, {"order": "spins opposed in half of the Sc–Sc pairs at 4.54 Å and none at 5.70 Å", "energy_meV_per_magnetic_atom": -2.4}, {"order": "parallel spins", "energy_meV_per_magnetic_atom": 0}]}, "structure": {"cell": {"a": 3.621, "b": 10.726, "c": 8.709}, "sites": [["Sc", "4c", 0, 0.0651, 0.25], ["Zr", "8f", 0, 0.3627, 0.0418], ["As", "4c", 0, 0.7684, 0.25]], "relaxed_in": "r²SCAN", "starting_structure": "a calculated one from the Alexandria database"}, "ground_state": {"method": "r²SCAN", "program": "dft", "energy_above_hull_meV_per_atom": 39}, "notes_on_the_results": {"notes": ["By their coarse meshes of k-points, the list's energies can be several meV off.", "Spins are opposed in all of the Zr–Zr pairs at 3.03 Å and in none at 3.11 Å. DFT often gives a metal weak moments that the real one lacks, so this one's may not be real.", "This is the lowest state found from ten collinear starts. The list's distances and energies, per Sc or Zr atom, are from rougher runs with fewer k-points, on the structure relaxed from parallel spins. With the two compared states relaxed and with the full k-points, this state lies 4.4 meV per Sc or Zr atom below parallel spins. The order that is lowest in the list has no final run to set against this one, so the pattern of the opposed spins is in doubt. The list leaves out the state without moments, which lies at +7.6."]}}